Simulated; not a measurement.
{"formula": "Gd2Ge2O7", "space_group": "P4_12_12", "property": "altermagnetism and spin splitting", "method": {"name": "r²SCAN", "program": "dft", "known_error": "Its classing of a given order agreed with a second analysis for all 137 antiferromagnets in our tests, and r²SCAN overstated the largest splitting by 40% in the one metal that we set against photoemission (Yang et al., arXiv:2405.12575)."}, "notes": ["These values belong to the calculated collinear order, which may well not be the real one, and another order would have others.", "A mean splitting is over a k-mesh with points where symmetry allows no splitting, which in our tests made it typically 5% too low, and can hide most of a small one.", "The remaining notes are on the crystal's structure and ground state.", "The gap in r²SCAN is typically 20 to 30% too narrow, by our tests.", "r²SCAN can choose the wrong magnetic order, or give one to a crystal that really has none."], "caution": "The crystal's structure or ground state is in some doubt; see the notes after the results.", "values": {"is_altermagnet": true, "largest_spin_moment_within_a_sphere_μB": 6.85, "wave_type": "d", "mean_splitting_in_the_top_1_eV_of_filled_states_eV": 0.01, "mean_splitting_in_the_bottom_1_eV_of_empty_states_eV": 0.003, "largest_splitting_in_those_filled_states_eV": 0.09, "is_clearly_below_other_sorts_of_order": false, "best_other_order_less_best_altermagnet_meV_per_magnetic_atom": 0.3}, "structure": {"cell": {"a": 6.889, "c": 12.548}, "sites": [["Gd", "8b", 0.1227, 0.3501, 0.1152], ["Ge", "8b", 0.0985, 0.1549, 0.629], ["O", "4a", 0.8038, 0.8038, 0], ["O", "8b", 0.0276, 0.0756, 0.8752], ["O", "8b", 0.0607, 0.6615, 0.1777], ["O", "8b", 0.143, 0.3105, 0.2959]], "relaxed_in": "r²SCAN", "starting_structure": "a calculated one from the Open Quantum Materials Database"}, "ground_state": {"method": "r²SCAN", "program": "dft", "energy_above_hull_meV_per_atom": 0, "magnetic_order": "antiferromagnetic", "kind_of_order_is_decided_in_this_method": false}, "notes_on_the_results": {"notes": ["In the calculated order, spins are parallel out to 3.64 Å, and opposed in all of the Gd–Gd pairs at 3.66 Å and in all at 3.87 Å. The real crystal's pattern can be another.", "It is an altermagnet, of d-wave type. No translation or inversion takes one spin's atoms to the other's, but a fourfold screw rotation does. So the two spins' bands are split, with a sign that changes across two surfaces through Γ. Of the orders that were searched, the best that isn't an altermagnet lies within 0.5 meV per Gd of it, which is too close to rank. An order that alternates from cell to cell is no altermagnet. For each of the 5 distinct ways to double the cell, the one that is most like this order was also run, with no atom moved from this order's own relaxed structure. The lowest of those, which alternates across the (001) planes, lies within 0.5 meV per Gd of it, which is too close to rank. The energy that is given for the best other order counts the lowest of the doubled cells too.", "The splittings leave out spin–orbit coupling, and are between each band and the same band of the other spin at its k-point. The largest splitting found in the top 1 eV of the filled states is 0.090 eV, between −1.02 and −0.93 eV from the valence top, at a point near k = (0.4, 0.4, 0). Bands are paired in order of energy, which understates a splitting where they cross. Here k is in the reciprocal axes of the conventional cell.", "The remaining notes are on the crystal's structure and ground state.", "The magnetic order is undecided, since the lowest states are too close to rank with confidence."]}, "run_times": {"this_property": ["r²SCAN single point, 5 runs (88 atoms, 32 k-points, spin-polarised): 3.0 to 4.4 min each on 16 vCPUs (AMD EPYC), summing to 19 min."]}}